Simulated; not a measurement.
{"formula": "ZnCr2Te4", "space_group": "Fd-3m", "property": "electronic permittivity and Born charges", "method": {"name": "HSE06 perturbation theory, with the ions held, on the structure from r²SCAN+rVV10, in its magnetic order", "program": "dft", "known_error": "In our tests of HSE06 on 15 magnetic insulators, beside four in which it gave no value or didn't finish, the electronic permittivity was typically 6% from the measured one, and no crystal's mean error was much over 10%, except in two compounds of Eu, whose values were 20 and 51% too high."}, "notes": ["HSE06, or a U, can also open a gap in a crystal that is really a metal, and an insulator's response then doesn't apply to it.", "The indices and the reflectance, at normal incidence, hold well below the gap and above the vibrations, and the polarisability is by Clausius and Mossotti's relation.", "Tensors have x along a and y in the plane of a and b, and a Born tensor is that of the atom at its site's listed position, with a row for each direction of the field.", "The structure's stability wasn't tested in HSE06.", "The remaining notes are on the crystal's structure and ground state.", "r²SCAN+rVV10 can give a metal moments that are too large, or that the real one lacks, and can choose the wrong order."], "caution": "Some of these results are doubtful; see the notes after them.", "structure": {"origin_choice": 2, "cell": {"a": 11.343}, "sites": [["Zn", "8a", 0.125, 0.125, 0.125], ["Cr", "16d", 0.5, 0.5, 0.5], ["Te", "32e", 0.2592, 0.2592, 0.2592]], "relaxed_in": "r²SCAN+rVV10", "starting_structure": "a calculated one, made by putting other elements into a structure from the Materials Project or the Crystallography Open Database and relaxing it with the learned potential PET-OMat"}, "values": {"electronic_permittivity": 11.5, "refractive_index": 3.4, "principal_refractive_indices": [3.397, 3.397, 3.397], "birefringence": 0.0, "reflectance_below_the_gap": 0.297, "electronic_polarisability_Å3_per_formula_unit": 33.9, "electronic_permittivity_tensor": [[11.5, 0, 0], [0, 11.5, 0], [0, 0, 11.5]], "born_charges_e": [{"site": "Zn", "mean": 2.17}, {"site": "Cr", "mean": 1.26, "tensor": [[1.26, 0.51, 0.51], [0.51, 1.26, 0.51], [0.51, 0.51, 1.26]]}, {"site": "Te", "mean": -1.17, "tensor": [[-1.17, -0.16, -0.16], [-0.16, -1.17, -0.16], [-0.16, -0.16, -1.17]]}]}, "ground_state": {"method": "r²SCAN+rVV10", "program": "dft", "energy_above_hull_meV_per_atom": 0, "magnetic_order": "ferromagnetic"}, "notes_on_the_results": {"notes": ["The field's first k-mesh was too coarse, so HSE06's response is from a finer one. The DFT code puts the error of ε∞ from its k-points at 0.13, or 1.1% of its mean, which is within the 5% that we allow.", "The crystal has no gap in r²SCAN+rVV10, and a separate run found one of 0.24 eV in HSE06. Spin–orbit coupling, which is left out, may narrow or close this gap. In our tests on 257 tellurides, it took 0.2 eV off the gap in the median, and up to 0.6.", "Where the gap without exact exchange is narrow or closed, as it is here, HSE06's electronic permittivity can be far off.", "The remaining notes are on the crystal's structure and ground state.", "The ground state's bands, in r²SCAN+rVV10, touch or overlap only slightly, and that functional can close a real gap."]}, "run_times": {"this_property": ["HSE06 single point (14 atoms, 3×3×3 k-mesh, spin-polarised): 33 s on 16 vCPUs (AMD EPYC).", "HSE06 DFPT permittivity and Born charges with their ground state, 2 runs (14 atoms, 2×2×2 k-mesh for the exact exchange in that response, spin-polarised): 27 min (3×3×3 k-mesh, 6×6×6 k-mesh for the field's response in a reduced basis) and 52 min (5×5×5 k-mesh, 10×10×10 k-mesh for the field's response in a reduced basis) on 32 vCPUs (AMD EPYC).", "Together these used 42 vCPU-hours."]}}